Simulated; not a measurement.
{"formula": "Ag5Zn4Al", "space_group": "P4/mmm", "property": "relaxed structure and formation energy", "method": {"name": "r²SCAN", "program": "dft", "known_error": "On alloys and other crystals with few anions or none in our tests, it missed measured formation enthalpies by 0.05 eV per atom and volumes by 1.5% on average. Its competing phases and elements may have used any of our builds. Put on one zero, their energies agreed within 0.13 meV per atom in nine of ten, but about one magnetic run in fifty ended in another state."}, "notes": ["A learned potential took the relaxation's first steps, and DFT finished it. No distortion of lower symmetry was looked for, except any that an order of spins or orbitals brings, so the crystal may be unstable against one.", "The hull is built from a list of measured and predicted phases of these elements, in the same method. Most of those were relaxed by a learned potential and then loosely by DFT, which in a few left the potential's cell as it was.", "In our tests the cohesive energies of 22 transition metals missed by 0.4 eV per atom on average, and a compound carries its elements' errors in proportion.", "The states at the Fermi level are averaged over about 0.1 eV.", "A label such as Ag1 counts that element's sites, in the structure's order.", "The formation energy is relative to fcc Ag, hcp Zn and fcc Al.", "Our list of phases has no other structure of this formula, so none was compared."], "values": {"formation_energy_eV_per_atom": -0.029, "energy_above_hull_meV_per_atom": 26, "cohesive_energy_eV_per_atom": 2.41, "band_gap_eV": 0.0, "states_at_fermi_level_per_eV_per_atom": 0.22, "unenhanced_sommerfeld_coefficient_mJ_per_K2_per_mol_of_atoms": 0.53, "density_g_per_cm3": 8.81, "volume_Å3_per_atom": 15.6, "magnetic_order": "none", "dimensions_of_bonding": 3, "is_polar": false, "nearest_neighbours_Å": {"Ag–Zn": 2.71, "Ag–Al": 2.74}, "neighbours": {"Ag1": "8 Zn at 2.72 Å and 6 Ag (2 at 3.07 and 4 at 3.18 Å)", "Ag2": "8 Zn (4 at 2.71 and 4 at 2.72 Å) and 6 Ag (1 at 3.07, 1 at 3.08 and 4 at 3.18 Å)", "Ag3": "4 Zn at 2.74 Å, 4 Al at 2.74 Å and 6 Ag (1 at 3.08, 1 at 3.15 and 4 at 3.18 Å)", "Zn1": "8 Ag at 2.72 Å and 6 Zn (1 at 3.05, 1 at 3.06 and 4 at 3.18 Å)", "Zn2": "8 Ag (4 at 2.71 and 4 at 2.74 Å), 5 Zn (1 at 3.05 and 4 at 3.18 Å) and 1 Al at 3.15 Å", "Al": "8 Ag at 2.74 Å, 2 Zn at 3.15 Å and 4 Al at 3.18 Å"}, "lowest_mixture_of_other_formulas": [{"formula": "AgZn2", "space_group": "Fd-3m", "share_of_atoms": 0.6, "formation_energy_eV_per_atom": -0.048, "structure_is_by_analogy": true}, {"formula": "Ag3Al", "space_group": "R3", "share_of_atoms": 0.4, "formation_energy_eV_per_atom": -0.064, "structure_is_from": "the Materials Project"}], "energy_above_that_mixture_meV_per_atom": 26}, "structure": {"cell": {"a": 3.176, "c": 15.458}, "sites": [["Ag", "1a", 0, 0, 0], ["Ag", "2g", 0, 0, 0.1986], ["Ag", "2g", 0, 0, 0.3981], ["Zn", "2h", 0.5, 0.5, 0.0989], ["Zn", "2h", 0.5, 0.5, 0.2963], ["Al", "1d", 0.5, 0.5, 0.5]], "relaxed_in": "r²SCAN", "before_relaxation": {"source": "a calculated one, made by putting other elements into a structure from the Materials Project or the Crystallography Open Database and relaxing it with the learned potential PET-OMat", "space_group": "P4/mmm", "cell": {"a": 3.104, "c": 16.799}, "sites": [["Ag", "1a", 0, 0, 0], ["Ag", "2g", 0, 0, 0.1996], ["Ag", "2g", 0, 0, 0.4], ["Zn", "2h", 0.5, 0.5, 0.0995], ["Zn", "2h", 0.5, 0.5, 0.2983], ["Al", "1d", 0.5, 0.5, 0.5]]}}, "notes_on_the_results": {"notes": ["The relaxed crystal is itself among the listed phases, one from Alexandria.", "No lower state came from starting with parallel spins."]}, "run_times": {"relaxation_and_ground_state": ["The learned potential PET-MAD, first guess at the structure, which DFT may not use (10 atoms): 13 s on 4 vCPUs (AMD EPYC).", "r²SCAN single point, 5 runs (10 atoms): from 9 s (256 k-points, light settings) to 17 s (256 k-points, spin-polarised, light settings) on 4 vCPUs (AMD EPYC), summing to 66 s.", "r²SCAN relaxation, 2 runs (10 atoms): 8 s (288 k-points, 5 steps) and 17 s (512 k-points, 8 steps) on 16 vCPUs (AMD EPYC).", "r²SCAN single point with band energies (10 atoms, 288 k-points, bands at 162 k-points): 11 s on 16 vCPUs (AMD EPYC).", "Together these used 15 vCPU-minutes."]}}